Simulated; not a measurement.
{"formula": "SrAg2SiSe2S2", "space_group": "C2", "property": "Seebeck coefficient against doping and temperature", "of": {"carriers": "electrons"}, "method": {"name": "Boltzmann equation at a constant relaxation time, on HSE06's bands with spin–orbit coupling, as our own script fitted them to its levels and r²SCAN's", "program": "The DFT code and BoltzTraP2 26.3.1", "known_error": "In our tests on 16 doped crystals with gaps under 1 eV in r²SCAN, it missed 66 measured coefficients by 20 μV/K in the median, and nine in ten by under 70."}, "notes": ["BoltzTraP2 interpolated the bands from 279 k-points that symmetry leaves distinct, and misses further points near the edges by about 1 meV.", "Each mass is that of one parabolic band with as many electrons and the same conductivity or Seebeck coefficient.", "The values without an axis are for grains of all orientations side by side. In so low a symmetry the axes are the conductivity's principal ones, which are found anew at each doping and temperature.", "While one sign of carrier conducts, the coefficient depends on how the relaxation time changes with energy, and not on its length. The second set of values has scattering in proportion to the density of states, which in doped crystals missed measurements by more, nearly always falling short, and sometimes had the wrong sign.", "Doping only moves the Fermi level in the static crystal's bands, which is crude at 10²¹ per cm³. Phonon drag and polarons are left out, and whether the crystal can be so doped or so heated isn't calculated.", "The remaining notes are on the crystal's structure and ground state.", "r²SCAN puts Cu's and Ag's filled d levels too high, so such a compound's gap is typically 0.6 to 1.1 eV too narrow, and can close."], "caution": "Some of these results are doubtful; see the notes after them.", "values": {"net_doping_per_cm3": [1e+18, 1e+19, 1e+20, 1e+21], "seebeck_coefficient_microvolt_per_K": {"300 K": [-318, -140, -38, null], "600 K": [-410, -219, -78, null], "900 K": [-469, -276, -120, null]}, "seebeck_coefficient_with_scattering_by_density_of_states_microvolt_per_K": {"300 K": [-268, -100, -16, null], "600 K": [-356, -168, -31, null], "900 K": [-407, -214, -51, null]}, "seebeck_coefficient_by_axis_microvolt_per_K": {"best conducting": {"300 K": [-319, -141, -40, null], "600 K": [-411, -221, -78, null], "900 K": [-470, -277, -118, null]}, "second": {"300 K": [-318, -139, -37, null], "600 K": [-408, -218, -77, null], "900 K": [-468, -274, -120, null]}, "third": {"300 K": [-318, -139, -37, null], "600 K": [-408, -218, -78, null], "900 K": [-469, -276, -124, null]}}, "conductivity_over_relaxation_time_1e18_per_ohm_m_s": {"300 K": [0.11, 1.1, 9.2, null], "600 K": [0.11, 1.0, 8.9, null], "900 K": [0.098, 0.96, 8.2, null]}, "conductivity_over_relaxation_time_by_axis_1e18_per_ohm_m_s": {"best conducting": {"300 K": [0.16, 1.6, 14, null], "600 K": [0.15, 1.5, 13, null], "900 K": [0.14, 1.4, 12, null]}, "second": {"300 K": [0.11, 1.0, 8.5, null], "600 K": [0.1, 0.97, 8.2, null], "900 K": [0.091, 0.9, 7.6, null]}, "third": {"300 K": [0.072, 0.7, 5.7, null], "600 K": [0.067, 0.66, 5.5, null], "900 K": [0.062, 0.61, 5.2, null]}}, "undoped_seebeck_coefficient_microvolt_per_K": {"900 K": -158}, "undoped_seebeck_coefficient_with_scattering_by_density_of_states_microvolt_per_K": {"900 K": -397}, "undoped_seebeck_coefficient_by_axis_microvolt_per_K": {"best conducting": {"900 K": -204}, "second": {"900 K": -50}, "third": {"900 K": -238}}, "undoped_conductivity_over_relaxation_time_1e18_per_ohm_m_s": {"900 K": 0.00073}, "undoped_conductivity_over_relaxation_time_by_axis_1e18_per_ohm_m_s": {"best conducting": {"900 K": 0.001}, "second": {"900 K": 0.00075}, "third": {"900 K": 0.00043}}, "undoped_carriers_of_each_sign_per_cm3": {"900 K": 4400000000000000.0}, "fermi_level_above_the_conduction_band_bottom_eV": {"300 K": [-0.03, 0.05, 0.27, null], "600 K": [-0.11, 0.02, 0.26, null], "900 K": [-0.23, -0.04, 0.23, null]}, "conductivity_mass_in_electron_masses": {"300 K": [0.25, 0.26, 0.31, null], "600 K": [0.27, 0.27, 0.32, null], "900 K": [0.29, 0.29, 0.34, null]}, "seebeck_mass_in_electron_masses": {"300 K": [0.25, 0.26, 0.28, null], "600 K": [0.26, 0.26, 0.29, null], "900 K": [0.28, 0.28, 0.32, null]}, "highest_power_factor_over_relaxation_time_1e10_W_per_m_K2_s": {"300 K": 2.1, "600 K": 7.4, "900 K": 16}, "doping_at_that_power_factor_per_cm3": {"300 K": 1e+19, "600 K": 4e+20, "900 K": 5e+20}, "seebeck_coefficient_at_that_power_factor_microvolt_per_K": {"300 K": -135, "600 K": -55, "900 K": -78}, "with_a_coefficient_of_at_least_100_microvolt_per_K": {"highest_power_factor_over_relaxation_time_1e10_W_per_m_K2_s": {"600 K": 5.9, "900 K": 12}, "doping_at_that_power_factor_per_cm3": {"600 K": 3e+19, "900 K": 2e+20}, "seebeck_coefficient_at_that_power_factor_microvolt_per_K": {"600 K": -132, "900 K": -101}}, "gap_of_these_bands_eV": 1.35}, "structure": {"cell": {"a": 10.352, "b": 6.9, "c": 7.039, "beta": 131.32}, "sites": [["Ag", "4c", 0.1958, 0, 0.6815], ["Sr", "2a", 0, 1.0045, 0], ["Si", "2b", 0, 0.4922, 0.5], ["Se", "4c", 0.1583, 0.6876, 0.849], ["S", "4c", 0.1621, 0.3183, 0.4833]], "relaxed_in": "r²SCAN", "starting_structure": "a calculated one from the Open Quantum Materials Database"}, "ground_state": {"method": "r²SCAN", "program": "dft", "energy_above_hull_meV_per_atom": 22, "magnetic_order": "none"}, "notes_on_the_results": {"notes": ["The bands are r²SCAN's, corrected by a fit to HSE06's own levels at 41 k-points. Near the edges the fit misses a point that is left out of it by about 1 meV, on average.", "The bands have a gap of 1.35 eV, against a gap of 0.86 eV in r²SCAN with spin–orbit coupling.", "Within 0.3 eV of their bottom, the conduction bands have minima at Γ (one valley).", "The undoped values hang on the gap, and the coefficient above all on the assumption that electrons and holes have the same relaxation time. At 900 K they hold only for a perfect crystal, since a real one's defects can outnumber so few carriers. At 300 and 600 K the gap is too wide for the sums to give them.", "A null Seebeck coefficient at one doping is where the Fermi level would lie over 0.5 eV beyond the gap, which wasn't calculated.", "The highest power factor is sought among the dopings of 10¹⁷ to 10²¹ per cm³ that give the coefficient the carriers' own sign, and leave the Fermi level within 0.5 eV of the gap. At 600 and 900 K it is still rising at one of those limits. At 600 and 900 K its coefficient is under 100 μV/K in size, so the carriers' own conduction of heat would leave a poor thermoelectric."]}, "run_times": {"this_property": ["r²SCAN+SOC single point with band energies, 6 runs (8 atoms, 100 k-points): from 10 s (bands at 10 k-points) to 29 s (bands at 112 k-points) on 16 vCPUs (AMD EPYC), summing to 1.9 min.", "Gaussian-process model of a hybrid's correction to the bands, 3 runs: 1 to 2 s each on 4 vCPUs (AMD EPYC), summing to 5 s.", "HSE06+SOC single point with band energies, 2 runs (8 atoms, 3×3×3 k-mesh, light settings): 69 s (bands at 13 k-points) and 1.8 min (bands at 18 k-points) on 16 vCPUs (AMD EPYC).", "BoltzTraP2, band interpolation and Boltzmann transport (8 atoms, 4 bands, 279 irreducible k-points): 18 s on 4 vCPUs (AMD EPYC).", "BoltzTraP2, band interpolation and search for valleys (8 atoms, 4 bands, 279 irreducible k-points): 15 s on 4 vCPUs (AMD EPYC).", "Together these used 79 vCPU-minutes."]}}